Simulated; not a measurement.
{"material": "Pmc2₁ AlGaN₂(010) on I4/mmm WSi₂(001)", "what": "A dielectric film's permittivity, and the inverse capacitance of its ideal interface, calculated in r²SCAN+rVV10", "check_against_measurements": "The interface capacitance from this method failed its check against measurements, so it is only an ideal, abrupt interface's and shouldn't be taken for a real device's. On six measured capacitors it did worse than guessing, being about 60 m²/F too low for two of amorphous Al₂O₃, for which sapphire stood in, and from 7 too low to 9 too high for the others. The permittivities were far better than guessing, but also missed the bars that were set beforehand: the static one through a few crystals with soft modes, and the electronic one narrowly.", "cell": {"method": "Both lattices are from r²SCAN+rVV10 in VASP, and the electrode is strained to fit the film. This is the pair's smallest fit, whose faces needn't be those that would grow. The learned potential PET-MAD, with D3's dispersion, relaxed 32 placings and chose the endings and how the two lie. r²SCAN+rVV10 in our DFT code then relaxed the stack to 0.01 eV/Å, within any symmetry that it nearly had, and with the electrode's last 3 Å held where that potential left it. The DFT runs have no spin. It wasn't searched for unstable modes, and nothing tests whether the two would react.", "film": {"bulk_lattice_lengths_A": [3.141, 5.435, 5.088], "atoms": 96, "thickness_between_outer_atoms_A": 20.0, "plane_at_the_interface_before_relaxing": "3 N and 3 Ga"}, "electrode": {"bulk_lattice_lengths_A": [3.204, 3.204, 7.795], "atoms": 45, "thickness_between_outer_atoms_A": 10.9, "plane_at_the_interface_before_relaxing": "5 Si", "strain_in_the_plane": "−1.9% and −4.7%"}, "shortest_distance_across": "1.80 Å, from the electrode's Si to the film's N"}, "warnings": ["The film is one ordered cell that stands in for an alloy, and its face is named on that cell's axes."], "definitions": "The permittivity is along the film's normal. For a film of thickness t, 1/C per area is t/(ε ε₀) plus this one interface's inverse capacitance, and a capacitor's other interface adds its own. t counts from where the film would begin if all its atoms had the density of its middle, and each Å by which that plane is moved into the film adds 11.29/ε m²/F. A negative value only means that the film acts thinner than t. The added oxide thickness is the same quantity in Å of SiO₂. The electrode's imperfect screening is included. A small part of that, the Fermi level's rise within its bands, was worked out from its levels outside the program. Here t counts from 0.82 Å above the electrode's highest atom. Our DFT code's own output counts t from the input's dielectric_boundary, midway between the two sides, and lacks that small part, so it prints another value.", "with_relaxed_ions": {"method": "r²SCAN+rVV10, on 8×2 k-points with 0.15 eV of Gaussian smearing. A charged sheet over the film draws in 3×10¹² electrons per cm², and the values come from a straight line through the potential's change in the film. The ions relax in its field, at 0 K, with the film free along its normal and in shear but clamped in its plane. Constant forces cancel those that the first relaxation left.", "program": "Our DFT code (PAW, 500 eV)", "known_error": "The permittivity was a median of 4% from measurements at room temperature, on 39 crystals, but four of the five measured above 30 came out 18 to 110% too high. The inverse capacitance failed its check, and in trials on about 40 stacks a thicker film, a tighter relaxation or an electrode's finer k-mesh moved it by up to 0.8 m²/F, but for one that then fell into another structure.", "warnings": ["Some of these results are doubtful; see the notes after them."], "errors_from_the_lines_bend_and_any_leak_alone": {"permittivity": 0.2, "inverse_capacitance_m2_per_F": 0.3}, "static_permittivity": 8.76, "inverse_interface_capacitance_m2_per_F": 0.4, "added_oxide_thickness_A": 0.1, "notes_on_the_results": {"warnings": ["The gate stack's results may be inaccurate because the permittivity varies by 2.1% near the middle of the film. Use a thicker film of one material."]}}, "with_frozen_ions": {"method": "r²SCAN+rVV10, on 8×2 k-points with 0.15 eV of Gaussian smearing. A charged sheet over the film draws in 3×10¹² electrons per cm², and the values come from a straight line through the potential's change in the film. The ions are frozen.", "program": "Our DFT code (PAW, 500 eV)", "known_error": "The permittivity was 5% too high on average, against 36 measured crystals. This inverse capacitance wasn't compared with measurements. A k-mesh twice as fine moved it by up to 0.3 m²/F on ten electrodes. VASP repeated it within 0.5 on five of the six stacks that had a value in both codes.", "warnings": ["Some of these results are doubtful; see the notes after them."], "errors_from_the_lines_bend_and_any_leak_alone": {"permittivity": 0.06, "inverse_capacitance_m2_per_F": 0.3}, "electronic_permittivity": 4.75, "inverse_interface_capacitance_m2_per_F": 0.7, "added_oxide_thickness_A": 0.2, "notes_on_the_results": {"warnings": ["The gate stack's results may be inaccurate because the permittivity varies by 1.4% near the middle of the film. Use a thicker film of one material."]}}, "bulk_crystal": {"method": "The dielectric response of the film's bulk crystal in r²SCAN+rVV10, along the film's normal, at 0 K and in a fixed cell", "program": "our DFT code", "known_error": "Against measurements, the electronic value was 5% too high on average (41 crystals). The static one was a median of 5% off (43), but up to 60% too high where a mode is soft, and over three times too high in rutile.", "pressure_at_this_lattice_GPa": -0.4, "static_permittivity": 8.62, "electronic_permittivity": 4.74}, "structure": {"about": "As relaxed above. The first 96 atoms are the film's.", "cell_in_the_plane_A": [[3.141, 0.0], [0.0, 15.263]], "symbols": "Ga N Al N N Al N Ga Ga N Al N N Al N Ga Ga N Al N N Al N Ga Ga N Al N N Al N Ga Ga N Al N N Al N Ga Ga N Al N N Al N Ga Ga N Al N N Al N Ga Ga N Al N N Al N Ga Ga N Al N N Al N Ga Ga N Al N N Al N Ga Ga N Al N N Al N Ga Ga N Al N N Al N Ga Si W Si Si W Si Si W Si Si W Si Si W Si Si W Si Si W Si Si W Si Si W Si Si W Si Si W Si Si W Si Si W Si Si W Si Si W Si", "positions_A": "3.14 0.22 38.29; 0.00 2.01 38.50; 1.57 2.58 37.74; 1.57 4.48 37.63; 1.57 1.96 35.89; 1.57 0.07 35.81; 3.14 4.56 34.98; 3.14 2.60 34.97; 0.00 0.07 33.11; 0.00 2.02 33.10; 1.57 2.60 32.23; 1.57 4.50 32.20; 1.57 1.95 30.46; 1.57 0.06 30.42; 0.00 4.57 29.56; 0.00 2.61 29.53; 0.00 0.06 27.68; 0.00 2.02 27.67; 1.57 2.60 26.80; 1.57 4.49 26.77; 1.57 1.95 25.04; 1.57 0.06 24.97; 0.00 4.56 24.14; 0.00 2.60 24.11; 3.14 15.31 22.20; 0.00 2.01 22.26; 1.57 2.59 21.41; 1.57 4.48 21.35; 1.57 1.96 19.65; 1.57 0.07 19.43; 0.00 4.72 18.69; 3.14 2.66 18.73; 3.14 5.30 38.30; 0.00 7.10 38.50; 1.57 7.67 37.74; 1.57 9.56 37.63; 1.57 7.05 35.89; 1.57 5.16 35.82; 3.14 9.65 34.98; 3.14 7.68 34.97; 0.00 5.16 33.12; 0.00 7.11 33.10; 1.57 7.69 32.23; 1.57 9.58 32.19; 1.57 7.04 30.46; 1.57 5.15 30.43; 0.00 9.66 29.55; 0.00 7.70 29.53; 0.00 5.15 27.70; 0.00 7.11 27.68; 1.57 7.69 26.81; 1.57 9.58 26.76; 1.57 7.04 25.05; 1.57 5.15 25.01; 0.00 9.66 24.12; 0.00 7.70 24.12; 3.14 5.15 22.29; 0.00 7.11 22.27; 1.57 7.70 21.41; 1.57 9.58 21.32; 1.57 7.03 19.68; 1.57 5.19 19.62; 0.00 9.52 18.64; 0.00 7.50 18.62; 3.14 10.39 38.30; 0.00 12.19 38.49; 1.57 12.76 37.74; 1.57 14.65 37.63; 1.57 12.13 35.89; 1.57 10.25 35.81; 3.14 14.74 34.98; 3.14 12.77 34.97; 0.00 10.24 33.12; 0.00 12.20 33.10; 1.57 12.78 32.23; 1.57 14.67 32.19; 1.57 12.13 30.46; 1.57 10.24 30.42; 0.00 14.74 29.54; 0.00 12.78 29.52; 0.00 10.24 27.70; 0.00 12.20 27.67; 1.57 12.78 26.80; 1.57 14.67 26.74; 1.57 12.13 25.03; 1.57 10.24 24.99; 0.00 14.74 24.08; 0.00 12.78 24.10; 3.14 10.25 22.25; 0.00 12.21 22.25; 1.57 12.77 21.37; 1.57 14.67 21.22; 1.57 12.06 19.66; 1.57 10.16 19.51; 3.14 14.72 18.49; 3.14 12.65 18.68; 3.14 8.77 6.00; 1.57 10.30 7.37; 3.14 8.77 8.62; 1.57 10.28 9.96; 3.14 8.75 11.31; 1.57 10.25 12.64; 3.14 8.62 14.12; 1.57 10.28 15.19; 3.14 9.26 16.86; 3.14 5.72 6.00; 1.57 7.24 7.37; 3.14 5.72 8.62; 1.57 7.24 9.96; 3.14 5.74 11.31; 1.57 7.24 12.62; 3.14 5.86 14.13; 1.57 7.24 15.89; 3.14 5.30 16.93; 3.14 2.67 6.00; 1.57 4.19 7.37; 3.14 2.66 8.62; 1.57 4.21 9.96; 3.14 2.68 11.28; 1.57 4.25 12.66; 3.14 2.67 13.91; 1.57 4.22 15.20; 0.00 2.53 16.46; 3.14 14.88 6.00; 1.57 1.14 7.37; 3.14 14.87 8.62; 1.57 1.15 9.95; 3.14 14.88 11.26; 1.57 1.16 12.58; 3.14 14.87 13.85; 1.57 1.07 15.16; 3.14 14.90 16.66; 3.14 11.82 6.00; 1.57 13.35 7.37; 3.14 11.82 8.62; 1.57 13.34 9.94; 3.14 11.80 11.27; 1.57 13.33 12.58; 3.14 11.82 13.90; 1.57 13.41 15.14; 3.14 11.89 16.49"}, "run_times": ["structure search with the learned potential PET-MAD and D3 (141 atoms): 284 s on 16 vCPUs (AMD EPYC).", "r²SCAN+rVV10 relaxation of the stack in our DFT code (141 atoms): 1,152 s on 16 vCPUs (Intel Xeon).", "r²SCAN+rVV10 gating of the stack with frozen ions in our DFT code (141 atoms): 604 s on 16 vCPUs (AMD EPYC).", "r²SCAN+rVV10 gating of the stack with relaxed ions in our DFT code (141 atoms): 1,099 s on 32 vCPUs (AMD EPYC).", "r²SCAN+rVV10 dielectric response of the bulk crystal in our DFT code (8 atoms): 27 s on 16 vCPUs (AMD EPYC)."]}